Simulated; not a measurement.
{"formula": "C12H22ClNO4", "space_group": "P2_1", "property": "refractive index and optical absorption", "method": {"name": "r²SCAN+rVV10 by independent particles, moved to HSE06's gap, without excitons, local fields, phonons or spin–orbit coupling", "program": "dft", "known_error": "In our tests on three crystals of molecules or rare-gas atoms the refractive index was 6 to 9% too high, partly because their relaxed cells are denser than the measured ones."}, "notes": ["The onsets rest on HSE06's gap, which is too narrow in such crystals, and leave out excitons, which lower a real edge and so take back much of that error, or reverse it. In our two tests, that gap lay 0.3 and 0.4 eV above the measured edge of absorption.", "The remaining notes are on the crystal's structure and ground state.", "In a crystal of molecules, the gap in r²SCAN+rVV10 was typically 35 to 45% narrower than by G₀W₀ in our tests."], "caution": "Some of these results are doubtful; see the notes after them.", "structure": {"cell": {"a": 6.165, "b": 7.73, "c": 13.803, "beta": 100.13}, "sites": [["C", "2a", -0.009, 0, 0.3169], ["C", "2a", 0.0131, 0.5832, 0.5833], ["C", "2a", -0.0011, 0.6072, 0.3129], ["C", "2a", 0.0087, 0.612, 0.992], ["C", "2a", 0.0471, 0.6518, 0.2102], ["C", "2a", 0.1757, 0.8676, 0.3216], ["C", "2a", 0.1747, 0.5149, 0.1646], ["C", "2a", 0.2123, 0.1571, 0.4604], ["C", "2a", 0.3917, 0.0192, 0.4677], ["C", "2a", 0.3982, 0.9416, 0.3664], ["C", "2a", 0.4011, 0.4782, 0.2253], ["C", "2a", 0.4781, 0.8283, 0.8116], ["H", "2a", 0.0198, 0.0989, 0.2638], ["H", "2a", 0.0599, 0.4869, 0.5325], ["H", "2a", 0.0604, 0.6351, 0.9217], ["H", "2a", 0.0355, 0.4733, 0.3349], ["H", "2a", 0.0998, -0.0001, 0.0136], ["H", "2a", 0.0786, 0.223, 0.9857], ["H", "2a", 0.1076, 0.1798, 0.8394], ["H", "2a", 0.0747, 0.3981, 0.1524], ["H", "2a", 0.1392, 0.6844, 0.5907], ["H", "2a", 0.1668, 0.4396, 0.7138], ["H", "2a", 0.1744, 0.132, 0.6838], ["H", "2a", 0.2068, 0.2135, 0.5325], ["H", "2a", 0.2533, 0.2632, 0.4138], ["H", "2a", 0.3083, 0.6887, 0.0753], ["H", "2a", 0.3033, 0.4893, 0.0331], ["H", "2a", 0.3569, 0.916, 0.5174], ["H", "2a", 0.3824, 0.4476, 0.301], ["H", "2a", 0.4404, 0.0413, 0.3167], ["H", "2a", 0.4676, 0.0981, 0.134], ["H", "2a", 0.4475, 0.5736, 0.5009], ["H", "2a", 0.4796, 0.3383, 0.6299], ["H", "2a", 0.496, 0.0934, 0.7715], ["O", "2a", 0.14, 0.7179, 0.3773], ["O", "2a", 0.1807, 0.8035, 0.225], ["O", "2a", 0.281, 0.8276, 0.8111], ["O", "2a", 0.3874, 0.1978, 0.1578], ["N", "2a", 0.2101, 0.5778, 0.0657], ["Cl", "2a", 0.44, 0.374, 0.923]], "relaxed_in": "r²SCAN+rVV10", "starting_structure": "a measured one from the Crystallography Open Database"}, "values": {"refractive_index_at_long_wavelengths": 1.6, "electronic_permittivity": 2.56, "refractive_index_at_589_nm": 1.61, "refractive_index_at_589_nm_by_polarisation": {"nearly perpendicular to the ab plane": 1.59, "along b": 1.62, "at 4° from a": 1.63}, "birefringence_at_long_wavelengths": 0.033, "birefringence_at_589_nm": 0.035, "abbe_number": 69, "onset_of_direct_absorption_at_1_per_μm_eV": 6.37, "onset_above_band_gap_eV": 0.07, "onset_of_direct_absorption_at_10_per_μm_eV": 8.04, "direct_absorption_at_589_nm_per_μm": 0, "efficiency_of_an_ideal_solar_cell_0.5_μm_thick_by_direct_absorption_percent": 0.0}, "ground_state": {"method": "r²SCAN+rVV10", "program": "dft", "energy_above_hull_meV_per_atom": 135, "magnetic_order": "none"}, "notes_on_the_results": {"notes": ["Every transition is moved up by 1.27 eV, which makes the least direct gap 6.33 eV, as in HSE06. The band gap in HSE06 is 6.30 eV, and without phonons nothing is absorbed between the two.", "The transition across r²SCAN+rVV10's least direct gap, at Γ, is forbidden or nearly so: its Kane energy 2|p|²/m is under 0.01 eV. The first transition at that point whose mean Kane energy is 1 eV or more lies 2.07 eV higher.", "Some polarisation reaches 1 per μm at 6.34 eV, but from 6.50 to 6.65 eV none does, and only at 7.04 eV do they all. The first polarisation lies at 30° from a and the last nearly perpendicular to the bc plane, 11° apart. In between, the strongest absorption falls back to 0.00 per μm, at 6.58 eV.", "Up to 13 eV, the mean ε₂, smoothed by 0.1 eV, has peaks of 1.6 at 8.4 eV and 2.1 at 10.0 eV.", "A weaker band lies below the main absorption, and the onset at 1 per μm may be either's.", "The remaining notes are on the crystal's structure and ground state.", "Its volume ends 6% smaller than in the measured structure from which it began. The calculation leaves out thermal and zero-point expansion."]}, "run_times": {"this_property": ["HSE06 single point with band energies (80 atoms, 12 k-points, bands at 7 k-points): 46 s on 32 vCPUs (Intel Xeon).", "r²SCAN+rVV10 single point with independent-particle optics (80 atoms, 30 k-points, 278 bands, k·p interpolation between the k-points): 95 s on 16 vCPUs (Intel Xeon).", "r²SCAN+rVV10 single point with independent-particle optics (80 atoms, 30 k-points, 1 k-point for the optics, 121 empty bands): 52 s on 16 vCPUs (Intel Xeon).", "Together these used 64 vCPU-minutes."]}}